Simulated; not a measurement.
{"formula": "CsPaMoO6", "space_group": "Imma", "property": "spin–orbit splittings at the band edges", "method": {"name": "r²SCAN with spin–orbit coupling", "program": "dft", "known_error": "In our tests on 11 semiconductors with no atom heavier than tellurium, r²SCAN's split-off energies were typically 5% under the measured ones (in Carrier and Wei, arXiv:cond-mat/0403409), while its gaps are usually too narrow, and its spin splittings have had only one test against measurement (Sakano et al., arXiv:1205.3005)."}, "notes": ["The bands, and so the gap, were made self-consistent with spin–orbit coupling, with no atom moved.", "The crystal has an inversion, which with time reversal keeps every level twofold, so no band's spins are split.", "Coordinates of k are in the reciprocal axes of the conventional cell.", "The remaining notes are on the crystal's structure and ground state.", "Few compounds of Pa have been made, so a missing competing phase is likelier than usual.", "Where empty 5f levels set the gap, that in r²SCAN can be far narrower than a hybrid functional's, and we haven't tested it against measurement.", "With spin–orbit coupling a gap in r²SCAN is usually too narrow, so it needn't be nearer the real one than the gap without."], "values": {"r²SCAN_gap_without_the_coupling_eV": 1.75, "r²SCAN_gap_with_the_coupling_eV": 1.59, "valence_top_at": "zone-boundary point k = (0, 0, 1)", "conduction_bottom_at": "zone-boundary point k = (0, 0, 1)", "valence_spin_splitting_meV": 0, "valence_spin_splitting_coefficient_α_eV_Å": 0, "conduction_spin_splitting_meV": 0, "conduction_spin_splitting_coefficient_α_eV_Å": 0}, "structure": {"cell": {"a": 7.445, "b": 7.907, "c": 10.846}, "sites": [["Cs", "4e", 0, 0.25, 0.6118], ["Pa", "4a", 0, 0, 0], ["Mo", "4c", 0.25, 0.25, 0.25], ["O", "4e", 0, 0.25, 0.292], ["O", "4e", 0, 0.25, 0.9229], ["O", "16j", 0.2076, 0.0791, 0.1299]], "relaxed_in": "r²SCAN", "starting_structure": "a calculated one from the Alexandria database"}, "ground_state": {"method": "r²SCAN", "program": "dft", "energy_above_hull_meV_per_atom": 78, "magnetic_order": "none"}, "notes_on_the_results": {"notes": ["Without the coupling, neither edge is a threefold level that lies clear of the other bands, so no split-off energy is given."]}, "run_times": {"this_property": ["r²SCAN+SOC single point with band energies (18 atoms, 3×3×3 k-mesh, with a search for the band edges over many further k-points): 12 s on 16 vCPUs (Intel Xeon)."]}}